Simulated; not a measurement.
{"formula": "SnF2", "space_group": "P-3m1", "property": "one free layer's structure and bands, and the energy to peel it off the crystal", "method": {"name": "r²SCAN+rVV10, with HSE06 for the gap that is marked so", "program": "dft", "known_error": "In our tests its exfoliation energies lay within the wide scatter of measurements for three crystals and 35% under the one measurement for a fourth, the gaps of 11 monolayers were on average a fifth narrower than tunnelling spectra give on a substrate (which itself narrows them), and the ionisation energies of three dichalcogenides were within 0.15 eV of the usual values on a substrate, so that with the narrow gaps their affinities came out 0.4 to 0.6 eV too large, while wide-gap BN's ionisation energy was 1.5 eV too small. Those tests were all without HSE06."}, "notes": ["Energies are for each Å² that the layer has in the crystal.", "The layer's other figures leave out spin–orbit coupling.", "The shortest contact between the crystal's layers is F–F.", "The layer was relaxed with about 14 Å of vacuum between its images, keeping its symmetry, and wasn't tested for distortions or unstable vibrations. Its cell is converged to about 0.3% by its stress, with any steps made between relaxations in fixed cells.", "The space group and the ground state are the bulk crystal's, as are the sizes of the errors in the later notes, though their warnings about the method hold for the layer too.", "The remaining notes are on the crystal's structure and ground state.", "The gap of a halide in r²SCAN+rVV10 is typically 25 to 35% too narrow, by our tests."], "caution": "Some of these results are doubtful; see the notes after them.", "structure": {"free_layer": {"layer_group_in_its_standard_setting": "p-3m1", "cell": {"a": 6.094, "b": 6.094, "gamma": 120.0}, "columns": ["element", "x", "y", "height_Å"], "atoms": [["Sn", 0.6667, 0.3333, -2.638], ["Sn", 0.0, 0.0, 0.0], ["Sn", 0.3333, 0.6667, 2.638], ["F", 0.3536, 0.1768, -1.465], ["F", 0.8232, 0.1768, -1.465], ["F", 0.8232, 0.6464, -1.465], ["F", 0.1768, 0.3536, 1.465], ["F", 0.1768, 0.8232, 1.465], ["F", 0.6464, 0.8232, 1.465]], "relaxed_in": "r²SCAN+rVV10"}, "bulk_crystal": {"cell": {"a": 6.397, "c": 4.449}, "sites": [["Sn", "1a", 0, 0, 0], ["Sn", "2d", "1/3", "2/3", 0.4375], ["F", "6i", 0.1864, 0.8136, 0.7298]], "relaxed_in": "r²SCAN+rVV10", "starting_structure": "a calculated one from the Alexandria database"}}, "values": {"exfoliation_energy_meV_per_Å2": 20.2, "exfoliation_energy_meV_per_atom": 79, "exfoliation_energy_without_relaxing_the_layer_meV_per_Å2": 30.0, "layer_band_gap_eV": 3.95, "layer_gap_is_direct": false, "layer_least_direct_gap_eV": 4.35, "layer_valence_top_at": "Γ", "layer_conduction_bottom_at": "M", "layer_band_gap_hse06_eV": 4.38, "layer_band_gap_with_spin_orbit_eV": 3.92, "layer_ionisation_energy_eV": 5.31, "layer_electron_affinity_eV": 1.36, "layer_magnetic_order": "none", "layer_thickness_between_outermost_nuclei_Å": 5.28, "layer_strain_when_freed_percent": -4.7, "layer_spacing_in_the_crystal_Å": 4.45, "shortest_contact_between_layers_Å": 2.91}, "ground_state": {"method": "r²SCAN+rVV10", "program": "dft", "energy_above_hull_meV_per_atom": 111, "magnetic_order": "none"}, "notes_on_the_results": {"notes": ["Where the edges lie is less sure than the gap, since other valleys may come close.", "In HSE06, by the DFT code, at the same positions and without spin–orbit coupling, the layer's gap is 4.38 eV, indirect by 0.46 eV. The crystal's gap in HSE06 is 4.02 eV.", "In the DFT code's r²SCAN+rVV10, the layer's gap is 3.92 eV with spin–orbit coupling and 3.95 eV without.", "The remaining notes are on the crystal's structure and ground state.", "The crystal lies 111 meV per atom above another structure of this formula, one from our own calculations in space group Pbcn.", "Another structure of this formula, a measured one (COD 1523455) in space group C2/c, lies 106 meV per atom below the crystal."]}, "run_times": {"this_property": ["r²SCAN+rVV10 single point, 5 runs (9 atoms): from 6 s to 11 s (both of those: 96 k-points) on 4 vCPUs (Intel Xeon), summing to 40 s.", "r²SCAN+rVV10 relaxation in a fixed cell, 6 runs (9 atoms, 16 k-points, cell with vacuum): from 10 s (4 steps) to 20 s (7 steps) on 4 vCPUs (Intel Xeon), summing to 89 s.", "r²SCAN+rVV10 single point with band energies, 4 runs (9 atoms, 16 k-points, cell with vacuum): from 5 s to 24 s (both of those: bands at 33 k-points) on 16 vCPUs, summing to 50 s.", "HSE06 single point with band energies, 2 runs (9 atoms): 16 s (9 k-points, bands at 3 k-points, cell with vacuum) and 22 s (36 k-points, bands at 4 k-points) on 16 vCPUs (Intel Xeon).", "r²SCAN+rVV10+SOC single point with band energies (9 atoms, 16 k-points, bands at 11 k-points, cell with vacuum): 7 s on 16 vCPUs (AMD EPYC).", "Together these used 34 vCPU-minutes."]}}